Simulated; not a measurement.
{"formula": "Ti4RhCu", "space_group": "P4/mmm", "property": "orbital make-up of the electronic states", "method": {"name": "r²SCAN, with Löwdin's projections of the states", "program": "our DFT code", "known_error": "In our tests on 61 crystals, our DFT code and VASP agreed within 0.05 eV on a centre and 1 point on a share nine times in ten, but another choice of orbitals often changes a share by 10 to 60% of itself, and typically moves a centre by 0.1 eV, or by 0.3 for an early metal's d and 0.7 for a metal's p."}, "notes": ["Our DFT code projects the states on free atoms' orbitals, made orthogonal by Löwdin's method, and our own script averages over energy, so counts and shares are approximate.", "A shell's centre is the mean energy of the middle 80% of its filled states, over all its element's atoms, and its marks are the means around their 10% and 90% points. Its count includes its share of the bonds, so a formally empty shell has one too.", "Energies are from the Fermi level, and states are counted down to −12 eV, or −17 for Ti 3d. A shell may have gaps between its marks, so its centre is a mean and needn't be a level. Weight in a distant band can pull a mark far out, and the centre too.", "Densities of states are of both spins, and are converged to about 5%, except beside narrow peaks and in dips. Those at the Fermi level are averaged over about 0.1 eV, so beside a steep edge they take in its tail.", "The rest of the states lies in shells that aren't named, such as most elements' outer s, or in no orbital, as between the atoms. Most metals' empty p shells aren't projected on, so their neighbours' counts and shares take in part of that weight."], "values": {"filled_shells": {"Ti 3d": {"electrons_per_atom": 2.9, "centre_eV": -1.51, "lower_mark_eV": -3.9, "upper_mark_eV": -0.4}, "Rh 4d": {"electrons_per_atom": 8.3, "centre_eV": -3.47, "lower_mark_eV": -4.6, "upper_mark_eV": -1.9}, "Cu 3d": {"electrons_per_atom": 9.7, "centre_eV": -3.44, "lower_mark_eV": -4.0, "upper_mark_eV": -2.5}}, "states_at_the_fermi_level_per_eV_per_atom": 0.47, "mean_states_per_eV_per_atom_in_ranges_from_the_fermi_level": {"−1.5 to 0 eV": 1.04, "−0.3 to 0 eV": 0.54, "0 to 0.3 eV": 0.6, "0 to 1.5 eV": 1.24}, "shares_at_the_fermi_level_percent": {"Ti 3d": 65, "Rh 4d": 7, "Cu 3d": 3, "the rest": 24}, "states_at_the_fermi_level_per_eV_per_atom_of_its_element": {"Ti 3d": 0.46, "Rh 4d": 0.21, "Cu 3d": 0.094}}, "structure": {"cell": {"a": 3.01, "c": 10.127}, "sites": [["Ti", "2g", 0, 0, 0.3368], ["Ti", "2h", 0.5, 0.5, 0.1587], ["Rh", "1a", 0, 0, 0], ["Cu", "1d", 0.5, 0.5, 0.5]], "relaxed_in": "r²SCAN", "starting_structure": "a calculated one from the Open Quantum Materials Database"}, "ground_state": {"method": "r²SCAN", "program": "our DFT code", "energy_above_hull_meV_per_atom": 17, "magnetic_order": "none"}, "notes_on_the_results": {"notes": ["Within 1.5 eV of the Fermi level the density of states, per eV and atom and averaged over about 0.1 eV, is highest (2.30) at +1.35 eV. Within 1.5 eV of the Fermi level it is lowest (0.46) at +0.05 eV."]}, "run_times": {"this_property": ["Our DFT code, r²SCAN single point with density of states (6 atoms, 576 k-points, 3,388-point k-mesh for the density of states): 44 s on 4 vCPUs (Intel Xeon)."]}}